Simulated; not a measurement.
{"formula": "SbSCl", "space_group": "Pnma", "property": "orbital make-up of the electronic states", "method": {"name": "r²SCAN+rVV10, with Löwdin's projections of the states", "program": "our DFT code", "known_error": "In our tests on 61 crystals, our DFT code and VASP agreed within 0.05 eV on a centre and 1 point on a share nine times in ten, but another choice of orbitals often changes a share by 10 to 60% of itself, and typically moves a centre by 0.1 eV, or by 0.3 for an early metal's d and 0.7 for a metal's p."}, "notes": ["Our DFT code projects the states on free atoms' orbitals, made orthogonal by Löwdin's method, and our own script averages over energy, so counts and shares are approximate.", "A shell's centre is the mean energy of the middle 80% of its filled states, over all its element's atoms, and its marks are the means around their 10% and 90% points. Its count includes its share of the bonds, so a formally empty shell has one too.", "Energies are from the valence-band top, and states are counted down to −17 eV. A shell may have gaps between its marks, so its centre is a mean and needn't be a level. Weight in a distant band can pull a mark far out, and the centre too.", "The shares of the highest filled and the lowest empty state are means over any states that are degenerate with them. Those within 0.3 eV can differ, since a flatter band nearby can outweigh that state.", "The rest of the states lies in shells that aren't named, such as most elements' outer s, or in no orbital, as between the atoms.", "These states are calculated without spin–orbit coupling, which would split Sb 5p.", "The remaining notes are on the crystal's structure and ground state.", "The gap in r²SCAN+rVV10 is typically 20 to 30% too narrow, by our tests.", "With spin–orbit coupling a gap in r²SCAN+rVV10 is usually too narrow, so it needn't be nearer the real one than the gap without."], "structure": {"cell": {"a": 7.954, "b": 3.877, "c": 9.83}, "sites": [["Sb", "4c", 0.1206, 0.25, 0.1356], ["S", "4c", 0.3284, 0.25, 0.4563], ["Cl", "4c", 0.0195, 0.25, 0.6929]], "relaxed_in": "r²SCAN+rVV10", "starting_structure": "a calculated one from the Open Quantum Materials Database"}, "values": {"filled_shells": {"Sb 5s": {"electrons_per_atom": 1.9, "centre_eV": -7.72, "lower_mark_eV": -12.5, "upper_mark_eV": -0.9}, "Sb 5p": {"electrons_per_atom": 2.2, "centre_eV": null, "lower_mark_eV": null, "upper_mark_eV": -1.3}, "S 3p": {"electrons_per_atom": 4.5, "centre_eV": -2.6, "lower_mark_eV": null, "upper_mark_eV": -0.7}, "Cl 3p": {"electrons_per_atom": 5.5, "centre_eV": -2.56, "lower_mark_eV": -4.5, "upper_mark_eV": -1.1}}, "shares_within_0.3_eV_of_the_valence_band_top_percent": {"S 3p": 53, "Sb 5s": 16, "Sb 5p": 16, "Cl 3p": 13, "the rest": 2}, "shares_within_0.3_eV_of_the_conduction_band_bottom_percent": {"Sb 5p": 69, "Cl 3p": 8, "S 3p": 6, "Sb 5s": 2, "the rest": 16}, "shares_of_the_highest_filled_state_percent": {"S 3p": 60, "Sb 5p": 17, "Sb 5s": 15, "Cl 3p": 7, "the rest": 1}, "shares_of_the_lowest_empty_state_percent": {"Sb 5p": 71, "Cl 3p": 10, "S 3p": 2, "the rest": 16}}, "ground_state": {"method": "r²SCAN+rVV10", "program": "our DFT code", "energy_above_hull_meV_per_atom": 0, "magnetic_order": "none"}, "notes_on_the_results": {"notes": ["Part of Sb 5p lies far down, among the s bands, which pull its lower mark down to −12.9 eV, and can pull its centre too, which comes out at −4.41 eV, so neither is given as a value.", "Part of S 3p lies far down, among the s bands, which pull its lower mark down to −6.3 eV, so that isn't given as a value."]}, "run_times": {"this_property": ["Our DFT code, r²SCAN+rVV10 single point with density of states (12 atoms, 84 k-points, 588-point k-mesh for the density of states): 37 s on 16 vCPUs (Intel Xeon)."]}}